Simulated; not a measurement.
{"material": "amorphous Si₇₁C₂₃O₆ at 2.424 g/cm³", "nominal_atomic_percent": {"C": 23.0, "O": 6.0, "Si": 71.0}, "how_its_cells_were_made": "Learned potentials (NEPs) cooled 6 melts of about 100 atoms (starting temperature 3100 to 3600 K) at 6.8 to 120 K/ps, at the stated density. Of several coolings of each, the amorphous one of lowest energy was annealed by the learned potential PET-MAD. The amorphous ones were 6 from the NEP fitted to PBEsol. VASP, in r²SCAN+rVV10 without spin, then relaxed each glass's atoms at 0 K. Springs hindered gas molecules from forming while it was hot, and O from bonding to C or H. The density is an input. So fast a quench leaves far more dangling bonds than a real film has, and the composition may really crystallise or unmix.", "cell": "Number 3 of 6. One cell's values scatter about the glass's.", "atoms_in_the_cell": {"C": 23, "O": 6, "Si": 71}, "structure": {"method": "A learned potential's quench, last relaxed in r²SCAN+rVV10 by our DFT code.", "cubic_cell_side_angstrom": 11.747, "positions_angstrom": {"C": [[0.57, 7.22, 6.54], [5.48, 8.93, 4.64], [1.16, 9.34, 8.77], [1.31, 8.25, 1.76], [1.34, 11.38, 6.04], [1.8, 5.17, 1.7], [4.93, 6.45, 6.44], [3.04, 6.35, 11.47], [3.23, 11.03, 8.45], [5.8, 9.27, 7.65], [2.99, 8.87, 6.32], [4.4, 11.55, 5.8], [0.21, 5.96, 3.9], [1.64, 3.08, 3.78], [2.55, 6.41, 8.41], [9.26, 6.12, 7.8], [2.54, 4.67, 5.84], [0.37, 0.54, 8.78], [0.13, 9.04, 4.37], [2.92, 10.23, 3.47], [4.61, 8.26, 1.79], [2.97, 7.09, 4.02], [5.41, 6.58, 9.5]], "O": [[4.45, 4.29, 8.21], [0.06, 6.67, 11.62], [10.35, 7.58, 2.28], [5.64, 11.52, 3.18], [3.61, 8.63, 10.06], [10.96, 3.81, 2.38]], "Si": [[11.05, 2.49, 6.21], [9.35, 8.08, 1.05], [10.94, 10.31, 3.36], [6.1, 8.08, 3.07], [8.06, 11.21, 6.32], [8.65, 1.39, 2.82], [8.28, 11.15, 10.47], [3.42, 3.83, 4.25], [2.09, 11.38, 2.12], [10.82, 2.39, 11.27], [5.74, 0.94, 6.58], [9.45, 11.63, 4.48], [11.13, 8.89, 9.3], [2.95, 8.51, 2.7], [6.94, 11.59, 2.12], [0.88, 1.12, 10.44], [9.32, 3.8, 5.26], [0.93, 1.45, 3.1], [1.48, 6.74, 0.69], [0.35, 9.94, 1.32], [11.26, 6.56, 10.07], [6.85, 5.66, 3.36], [11.69, 0.49, 5.05], [1.57, 3.03, 5.68], [5.49, 4.65, 9.48], [7.64, 9.36, 1.93], [4.57, 1.28, 10.76], [4.82, 3.59, 11.52], [9.18, 5.56, 9.68], [2.68, 11.7, 11.55], [9.64, 9.46, 7.41], [3.6, 6.98, 9.86], [4.43, 6.56, 1.02], [6.18, 11.46, 11.64], [6.5, 7.71, 10.59], [5.71, 9.17, 0.5], [1.11, 3.5, 10.36], [1.36, 11.05, 7.9], [3.61, 5.37, 7.24], [10.39, 5.85, 4.93], [11.12, 5.83, 7.15], [6.15, 5.23, 5.63], [3.32, 5.64, 2.81], [8.13, 4.72, 7.02], [4.14, 7.76, 5.33], [1.58, 6.26, 5.13], [0.64, 4.46, 2.9], [4.16, 10.14, 7.13], [2.82, 0.94, 6.22], [6.81, 9.22, 5.98], [1.83, 9.85, 5.05], [5.87, 7.33, 7.82], [10.93, 8.21, 5.75], [5.58, 2.97, 5.12], [8.17, 7.58, 7.4], [10.69, 1.4, 8.19], [10.75, 2.23, 1.87], [9.01, 1.71, 9.82], [6.29, 5.15, 1.04], [0.07, 7.64, 3.05], [7.17, 9.4, 9.03], [1.84, 8.0, 7.58], [7.77, 3.7, 9.12], [10.29, 9.76, 11.33], [8.1, 6.4, 11.62], [4.66, 10.65, 4.19], [7.59, 3.26, 3.8], [2.66, 9.95, 9.83], [0.98, 5.31, 8.8], [2.64, 4.51, 0.13], [4.08, 0.99, 8.4]]}}, "density": {"method": "It's an input.", "g_per_cm3": 2.42}, "pressure": {"method": "The static pressure at that density, in r²SCAN+rVV10 by our DFT code.", "known_error": "It was within 1.5 GPa of VASP's in 19 films. It depends on the quench, and isn't a prediction of a deposited film's stress.", "gpa": -3.9}, "thermal_conductivity": {"method": "Calculated by the harmonic theory of Allen and Feldman, in r²SCAN+rVV10 without spin, by our plane-wave PAW DFT code. That relaxed the cell's atoms again at its volume, to 0.003 eV/Å, and found its force constants by perturbation theory, at 500 eV and the k-point (¼, ¼, ¼). They were interpolated to 4×4×4 wavevectors. The long-ranged forces of the Born charges are left out in this cell, where the filled and empty levels at that k-point, which may be a defect's, lie within 0.5 eV, and the levels there are smeared by 0.05 eV. A mode's diffusivity sums its couplings to the others by the heat flux, and we gave that sum's delta function a Gaussian's standard deviation of 1.3 meV, which is four spacings of the lower half of the modes. The modes have Bose–Einstein statistics, and the structure is frozen at every temperature. Anharmonicity, the long free paths of sound waves, any electrons' heat and a film's interfaces are left out.", "known_error": "It failed its check, and can read far too low. For 17 films of silicon nitride, silicon and carbon at room temperature, it gave a median 0.7 of the measured value, and 0.4 to 1.0 for eight in ten. It told them apart no better than one constant does. Hydrogenated silicon came out at a third of the measured value, and a bulk diamond-like carbon at under a tenth. Three carbon films read 0.8 to 1.5 at room temperature, and 0.4 to 0.9 at 100 K.", "cautions": ["Some of these results are doubtful; see the notes after them."], "at_300_k_w_per_m_k": 0.72, "along_x_y_and_z_at_300_k_w_per_m_k": [0.703, 0.647, 0.81], "by_temperature_w_per_m_k": {"100 K": 0.377, "150 K": 0.531, "200 K": 0.625, "250 K": 0.683, "300 K": 0.72, "400 K": 0.763, "500 K": 0.785, "600 K": 0.797}, "notes_on_the_results": {"cautions": ["In this cell, halving or doubling the Gaussian changes the value at 100 K by 15%."]}}, "run_times": ["r²SCAN+rVV10 relaxation, perturbation theory and Allen–Feldman sums in our DFT code (100 atoms): 643 s on 16 vCPUs (AMD EPYC)."]}